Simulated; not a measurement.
{"formula": "Ba3AlAs3", "space_group": "Cmce", "property": "dielectric response", "method": {"name": "r²SCAN perturbation theory for the field, and r²SCAN+rVV10 finite displacements for the vibrations, at 0 K", "program": "dft", "known_error": "In our tests against measurements, in r²SCAN, electronic permittivities of main-group and closed-shell compounds were typically 4% too high (65 crystals), and static ones under 20 were 4% off (85, mostly measured at room temperature)."}, "notes": ["In our tests on crystals that have gaps under 1.5 eV and no Pb or Bi, the electronic permittivity was up to 40% off.", "The indices and the reflectance, at normal incidence, hold well below the gap and above the vibrations, and the polarisability is by Clausius and Mossotti's relation. A single permittivity is a mean over directions, and the single index and the reflectance follow from the mean electronic permittivity. The principal indices are listed lowest first, and the birefringence is their spread.", "Tensors have x along a and y in the plane of a and b, and a Born tensor is that of the atom at its site's listed position, with a row for each direction of the field. An element's sites are numbered in the structure's order.", "The listed frequencies are harmonic, at Γ and transverse, with each degenerate set given once. Stability away from Γ wasn't calculated."], "caution": "Some of these results are doubtful; see the notes after them.", "values": {"static_permittivity": 19.0, "electronic_permittivity": 8.29, "ionic_permittivity": 10.7, "refractive_index": 2.88, "principal_refractive_indices": [2.815, 2.864, 2.956], "birefringence": 0.142, "reflectance_below_the_gap": 0.235, "electronic_polarisability_Å3_per_formula_unit": 38.4, "static_permittivity_tensor": [[19.8, 0, 0], [0, 18.8, 0], [0, 0, 18.4]], "electronic_permittivity_tensor": [[8.74, 0, 0], [0, 7.92, 0], [0, 0, 8.2]], "born_charges_e": [{"site": "Ba1", "mean": 2.41, "tensor": [[2.23, 0, 0], [0, 2.43, -0.54], [0, -0.18, 2.58]]}, {"site": "Ba2", "mean": 2.73, "tensor": [[2.89, -0.1, 0.03], [-0.49, 2.69, 0.46], [-0.04, 0.13, 2.62]]}, {"site": "Al", "mean": 1.97, "tensor": [[2.52, 0, 0], [0, 1.65, -0.37], [0, -0.5, 1.72]]}, {"site": "As1", "mean": -2.97, "tensor": [[-3.27, 0, 0], [0, -3.01, 0.58], [0, 0.61, -2.62]]}, {"site": "As2", "mean": -3.44, "tensor": [[-3.63, -0.28, -0.54], [-0.32, -3.23, -0.35], [-0.57, -0.29, -3.46]]}], "infrared_active_frequencies_cm-1": [32, 53, 53, 64, 66, 69, 70, 78, 81, 84, 93, 100, 100, 101, 105, 107, 108, 116, 123, 129, 131, 133, 149, 155, 180, 296, 303, 307, 337, 341], "permittivity_that_each_adds": [0.28, 0.04, 0.16, 0.29, 0.08, 0.27, 0.3, 0.2, 0.23, 0.1, 1.53, 2.35, 0.44, 1.05, 0.16, 0.36, 0.18, 0.74, 0.07, 0.31, 0.55, 0.22, 0.0, 0.03, 0.1, 0.17, 0.32, 0.1, 0.03, 0.04], "other_optical_frequencies_cm-1": [31, 34, 39, 50, 53, 59, 62, 63, 67, 67, 72, 73, 75, 77, 82, 83, 85, 88, 94, 94, 94, 95, 99, 99, 103, 103, 105, 108, 113, 114, 119, 120, 130, 131, 133, 133, 136, 136, 138, 144, 151, 183, 197, 200, 286, 286, 296, 296, 297, 326, 333], "highest_polar_longitudinal_frequency_cm-1": 344}, "structure": {"cell": {"a": 19.843, "b": 6.876, "c": 13.301}, "sites": [["Ba", "8f", 0, 0.1682, 0.1538], ["Ba", "16g", 0.1756, 0.1862, 0.87], ["Al", "8d", 0.4173, 0, 0], ["As", "8f", 0, 0.2043, 0.4046], ["As", "16g", 0.1564, 0.19, 0.6181]], "relaxed_in": "r²SCAN+rVV10", "starting_structure": "a measured one from the Crystallography Open Database"}, "ground_state": {"method": "r²SCAN+rVV10", "program": "dft", "energy_above_hull_meV_per_atom": 0, "magnetic_order": "none"}, "notes_on_the_results": {"notes": ["The least direct gap is only 0.95 eV in r²SCAN+rVV10, whose gaps are usually too narrow, so the electronic permittivity and the figures that grow with it may be too large. In our tests r²SCAN's ε∞ was 7% above measurement in GaAs, but 29% in Cu₂O, whose band edge has d states.", "Of the 10.7 that the ions add to the mean permittivity, 2.35 comes from the vibration at 100 cm⁻¹ (kinetic energy 60% As and 39% Ba), 1.53 from that at 93 cm⁻¹ (78% Ba and 21% As) and 1.05 from that at 101 cm⁻¹ (66% As and 33% Ba). The lowest vibration that adds 0.1 or more is at 32 cm⁻¹ (52% Ba and 43% As), and adds 0.28. The polar vibrations' mean frequency, weighted by what each adds and taken over inverse squares, is 88 cm⁻¹.", "The lowest optical vibration's kinetic energy is 58% Ba and 38% As, and the highest one's 84% Al and 14% As.", "The structure's symmetry forbids piezoelectricity.", "The remaining notes are on the crystal's structure and ground state.", "Learned potentials relaxed some other structures of this formula and put them higher, and DFT didn't calculate them, so one may still be lower.", "At its size, the gap in r²SCAN+rVV10 is typically 20 to 40% too narrow, by our tests, and can be under half the real one."]}, "run_times": {"this_property": ["r²SCAN+rVV10 finite-difference Γ-point phonons with their ground state (28 atoms, 45 k-points): 7.9 min on 16 vCPUs (AMD EPYC).", "r²SCAN DFPT permittivity and Born charges with their ground state (28 atoms, 45 k-points, further k-points of its own for the field's response): 3.6 min on 16 vCPUs (AMD EPYC).", "Together these used 3.1 vCPU-hours."]}}